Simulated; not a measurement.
{"formula": "LuIr", "space_group": "Pm-3m", "property": "relaxed structure and ground state", "method": {"name": "r²SCAN", "program": "VASP 6.6.1", "in_general": "The crystal is relaxed with density functional theory in VASP, a plane-wave PAW code, using r²SCAN, a meta-GGA functional, with spin. DFT starts from a learned potential's guess (PET-MAD or PET-OMat) where that lies near the starting structure, and from the starting structure too where the guess goes far. A few collinear magnetic orders are tried wherever a moment survives, and the relaxation keeps the starting symmetry unless such an order lowers it. All this is at 0 K, for perfectly ordered crystals, without zero-point energy, spin–orbit coupling, a Hubbard U or long-range dispersion forces. VASP gives the energies, forces and stresses, and our own optimiser moves the atoms and the cell, with the stress corrected for the finite cutoff."}, "notes": ["This is the lowest state found from five collinear starts."], "caution": "Some of these results are doubtful; see the notes after them.", "values": {"volume_Å3_per_atom": 18.65, "density_g_per_cm3": 16.35, "formation_energy_eV_per_atom": -0.99, "cohesive_energy_eV_per_atom": 6.69, "band_gap_eV": 0.0, "magnetic_order": "ferromagnetic", "net_spin_moment_μB_per_formula_unit": 0.06, "largest_atomic_spin_moment_μB": 0.1}, "structure": {"cell": {"a": 3.341}, "sites": [["Lu", "1a", 0, 0, 0], ["Ir", "1b", 0.5, 0.5, 0.5]], "relaxed_in": "r²SCAN", "starting_structure": "a measured one from the Crystallography Open Database", "before_relaxation": {"space_group": "Pm-3m", "cell": {"a": 3.332}, "sites": [["Lu", "1a", 0, 0, 0], ["Ir", "1b", 0.5, 0.5, 0.5]]}}, "measured": ["Measured at an unlisted temperature: a = 3.332 Å (Dwight et al., Acta Crystallographica 18, 835, 1965; COD 2310895). The relaxed volume is 0.8% larger."], "notes_on_the_results": {"notes": ["Relaxed LuIr: space group Pm-3m, 2 atoms in the primitive cell, 18.65 Å³ per atom, 16.35 g/cm³", "Neighbours: Lu has 8 Ir at 2.89 Å and 6 Lu at 3.34 Å. Ir has 8 Lu at 2.89 Å and 6 Ir at 3.34 Å.", "Formation energy: −0.990 eV per atom, from hcp Lu (space group P6_3/mmc, ferromagnetic in r²SCAN, unlike the real metal; the moments lower it by about 25 meV per atom) and fcc Ir (space group Fm-3m).", "Cohesive energy: 6.69 eV per atom, from free atoms. The elements' own are Lu 4.31, Ir 7.09. These all leave out spin–orbit coupling, which usually lowers a free atom's energy more than a bound one's, and so would probably lower the crystal's cohesive energy.", "Magnetism: ferromagnetic, with a net moment of 0.06 μB per formula unit (μ₀M = 0.020 T). The moments within atomic spheres, whose radii are about 0.4 of each atom's shortest bond and so grow with it, are Ir 0.10 μB. DFT often gives a metal weak moments that the real one lacks, so these may not be real.", "Band gap (r²SCAN): none, so it is a metal. The density of states at the Fermi level, averaged over about 0.1 eV, is 0.30 per eV per atom. Its spin polarisation is 28%, in favour of the majority spin."]}, "run_times": {"this_calculation": ["VASP, r²SCAN single point, 8 runs (light settings): from 34 s (2 atoms, 11×11×11 k-mesh) to 5.2 min (4 atoms, 8×8×8 k-mesh, spin-polarised) on 4 vCPUs (AMD EPYC), summing to 16 min.", "The learned potential PET-OMat, finite-difference Hessian to precondition DFT's relaxation, 3 runs (2 atoms): 9 to 12 s each on 4 vCPUs (AMD EPYC), summing to 32 s.", "VASP, r²SCAN relaxation, 2 runs (2 atoms, 1,372 k-points, spin-polarised, 2 steps): 3.0 to 3.1 min each on 4 vCPUs (AMD EPYC).", "VASP, r²SCAN relaxation (2 atoms, 2,916 k-points, spin-polarised, 2 steps): 1.9 min on 16 vCPUs (AMD EPYC).", "VASP, r²SCAN single point with band energies (2 atoms, 2,916 k-points, bands at 118 k-points, spin-polarised): 71 s on 16 vCPUs (AMD EPYC).", "Together these used 2.3 vCPU-hours."]}}